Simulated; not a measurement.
{"formula": "Zn3MoN4", "space_group": "Pmn2_1", "property": "large polarons", "method": {"name": "r²SCAN, by Fröhlich's model and Feynman's solution of it, from the band masses, the Born charges and the vibrations at Γ", "program": "dft", "known_error": "In our tests on six simple semiconductors and halides, the electrons' coupling lay within 20% of the value that follows from measurements in five (listed by Devreese, arXiv:cond-mat/0004497) and was half of it in CuCl (whose measured phonon we took from memory), and holes, edges of d or f bands and compounds of Pb, Bi or Po weren't tested."}, "notes": ["Masses are in electron masses, at the polar phonons' energy from each band edge, and α is the Fröhlich coupling. The model leaves out short-range forces, which can trap a carrier whatever its α.", "Here k is in the reciprocal vectors of the cell that is given.", "The remaining notes are on the crystal's structure and ground state.", "The gap in r²SCAN is typically 20 to 30% too narrow, by our tests."], "structure": {"cell": {"a": 6.499, "b": 5.623, "c": 5.296}, "sites": [["Zn", "2a", 0, 0.1669, 0], ["Zn", "4b", 0.2486, 0.3323, 0.4989], ["Mo", "2a", 0, 0.8299, 0.5], ["N", "2a", 0, 0.1429, 0.6162], ["N", "2a", 0, 0.8289, 0.1504], ["N", "4b", 0.2368, 0.6735, 0.6157]], "relaxed_in": "r²SCAN", "starting_structure": "a calculated one from the Materials Project"}, "values": {"electron_frohlich_coupling": null, "electron_polaron_binding_meV": null, "electron_polaron_mass_m_e": null, "hole_frohlich_coupling": 1.27, "hole_polaron_binding_meV": 90, "hole_polaron_mass_m_e": 2.0, "mean_longitudinal_polar_phonon_meV": 70}, "ground_state": {"method": "r²SCAN", "program": "dft", "energy_above_hull_meV_per_atom": 0, "magnetic_order": "none"}, "notes_on_the_results": {"notes": ["ε∞ is 7.05 and ε₀ is 14.0, and 1/ε∞ − 1/ε₀, as a mean over directions, is 0.0703. The longitudinal polar modes that screen most lie between 32 and 102 meV. One mean stands for them only roughly.", "Electrons, at the zone-boundary point k = (0.5, 0.5, 0.5): the conductivity mass is 1.7, and α uses ⟨√m⟩² = 1.7, over 2 bands. Summed over the polar modes, α is 1.33, and with a mean phonon of 70 meV the length √(ħ/2mω) is 5.6 Å. That is only a few atomic spacings, so the model's values are rough. The polaron is bound by 94.2 meV, and its mass is 2.2. None of these numbers for the electrons counts as a value, since in r²SCAN another valley, or a flat stretch of the band, lies within 0.05 eV of their edge, and the model leaves that out.", "Holes, at the zone-boundary point k = (0, 0.5, 0): the conductivity mass is 1.6, and α uses ⟨√m⟩² = 1.6. Summed over the polar modes, α is 1.27, and with a mean phonon of 70 meV the length √(ħ/2mω) is 5.9 Å. That is only a few atomic spacings, so the model's values are rough. The polaron is bound by 89.9 meV, and its mass is 2.0."]}, "run_times": {"this_property": ["r²SCAN DFPT Γ-point phonons, permittivity and Born charges with their ground state (16 atoms, 96 k-points, 384-point k-mesh for the field's response in a reduced basis): 17 min on 16 vCPUs (Intel Xeon).", "r²SCAN single point with band energies, 6 runs (16 atoms, 48 k-points): from 6 s (bands at 4 k-points) to 20 s (bands at 56 k-points) on 4 vCPUs (AMD EPYC), summing to 64 s.", "Together these used 4.5 vCPU-hours."]}}